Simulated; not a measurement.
{"formula": "EuAg", "space_group": "Pnma", "property": "optical response and colour of a metal", "method": {"name": "r²SCAN", "program": "dft", "known_error": "In our tests on 21 metals, its reflectance near 633 nm missed the measured one by 4 percentage points in the median, but by 19 to 28 in copper, TiN and AuAl₂, and in an earlier test by 38 in VN."}, "notes": ["The spectrum is that of independent particles, without local fields or spin–orbit coupling. The free electrons' damping isn't calculated, but taken as 0.1 eV. The transitions between bands are smeared by 0.1 eV, and their lifetimes, which would smooth peaks and dips, are left out.", "A reflectance is a flat surface's at normal incidence, and the colour is that of its mirror reflection in daylight. They and ε are means over polarisations. The film is free-standing and has that mean ε, and the sunlight is AM1.5G. The sphere is far smaller than the wavelength, and a value for a range is a mean over photon energy.", "r²SCAN puts the filled d bands of Ag too high, so any transitions from them begin too low, in a true metal by some tenths of an eV. These are the figures of the magnetic order that is given, and can change much with that order. The plasma energy and colour can be far off if the moments are false. r²SCAN misplaces the f levels of Eu, so the transitions from or to them are unreliable.", "The lowest plasmon is taken as the first energy at which ε₁ rises through zero with an ε₂ under 2, or under 5 if that zero is sharp. The strongest peak of energy loss can lie far higher. Over 8 eV ε₁ often grazes zero, so the plasmon can be many eV wide, and another zero could have counted. Its energy hasn't been tested against measurement.", "The remaining notes are on the crystal's structure and ground state.", "r²SCAN puts Eu's filled 4f levels too high, which narrows the gap of a compound of divalent Eu or closes it, and its volume can be 5% too small.", "r²SCAN can choose the wrong magnetic order in a metal."], "values": {"unscreened_plasma_energy_of_free_electrons_eV": 3.07, "least_unscreened_plasma_energy_over_polarisations_eV": 2.81, "polarisation_of_plasmon_and_onset": "along b", "lowest_plasmon_eV": 9.64, "interband_onset_eV": null, "reflectance_percent": {"450 nm": 52, "550 nm": 57, "633 nm": 62, "650 nm": 62}, "permittivity_at_633_nm": {"ε1": -7.7, "ε2": 13}, "interband_ε2": {"0.5 eV": 60, "0.75 eV": 39, "1 eV": 32, "1.25 eV": 24, "1.5 eV": 19, "2 eV": 12, "3 eV": 6.1, "5 eV": 3.0}, "plasmonic_quality_−ε1/ε2_at_633_nm": 0.62, "colour_CIELAB": {"L*": 81, "a*": 2, "b*": 5, "C*": 6}, "sunlight_absorbed_by_an_opaque_piece_percent": 39, "daylight_through_a_10_nm_film_percent": 40, "width_of_hyperbolic_range_eV": 0.0, "absorption_of_a_small_sphere_in_water_um2_per_um3": {"400 to 700 nm": 33, "700 to 1350 nm": 6.4}, "mean_interband_ε2_from_800_to_2500_nm": 33}, "structure": {"cell": {"a": 7.97, "b": 4.714, "c": 6.145}, "sites": [["Eu", "4c", 0.1792, 0.25, 0.1317], ["Ag", "4c", 0.0359, 0.25, 0.6267]], "relaxed_in": "r²SCAN", "starting_structure": "a measured one from the Crystallography Open Database"}, "ground_state": {"method": "r²SCAN", "program": "dft", "energy_above_hull_meV_per_atom": 0, "magnetic_order": "ferromagnetic"}, "notes_on_the_results": {"notes": ["The free electrons' plasma energy is 3.07 eV (2.9 along a, 3.4 along b and 2.8 along c). The plasmon is given for light polarised along b, where the crystal conducts best. That polarisation's ε₁ first rises through zero at 4.44 eV, but with an ε₂ of 3.0 that is too damped to count as a plasmon. With such a loss a zero counts only if its width is under a fifth of its energy, and this one's width is 3.55 eV. The lowest zero that is sharp, or has little loss, is the plasmon at 9.64 eV.", "Up to 8 eV, the mean ε₂ of the transitions between bands has a local peak of 4.1 at 5.9 eV. For light polarised along b, the ε₂ of the transitions between bands is already over 1 at 0.3 eV, the lowest energy that is looked at, so no onset is given. A clear window, in which it stays under 1 just above the plasmon, is looked for only where the plasmon lies under 5 eV.", "At 633 nm, depending on the polarisation, it reflects 59% along a, 67% along b and 59% along c, a contrast of 8 points.", "Between 0.5 and 5 eV, a small sphere of it in water absorbs with its most prominent peak at 3.86 eV, where its cross-section for each volume is 88 μm² per μm³ and ε is −2.5 + 2.8i for the polarisation that absorbs most. The sphere's plasmon needs ε₁ near −3.5 and a small ε₂.", "From 5.99 eV to 6.44 eV, ε₁ is negative for one polarisation and positive for another, and that is the widest of several such stretches. But to count as hyperbolic it has to be larger in size than ε₂ in both, and no such range is 0.05 eV wide. Within that stretch it comes nearest at 6.12 eV, where ε is 0.34 + 4.4i along a, −0.27 + 3.7i along b and 0.51 + 3.7i along c."]}, "run_times": {"this_property": ["r²SCAN single point with independent-particle optics (8 atoms, 384 k-points, 111 empty bands, spin-polarised): 57 min on 16 vCPUs (AMD EPYC)."]}}